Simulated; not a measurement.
{"material": "amorphous Ge₂Nd₂O₇ on 4H-SiC", "family": "amorphous insulators on GaN and silicon carbide", "design": {"channel": "4H-SiC", "host": "Ge", "guest": "Nd", "share": 0.5, "nitrogen": 0}, "what": "one periodic stack of amorphous Ge₂Nd₂O₇ and 4H-SiC(0001), with two interfaces", "formula": "Nd18C120Ge18H24O75Si120", "method": "Quenched from the melt with the learned potential PET-MAD, and partly relaxed in r²SCAN (our DFT code) with the channel's inner planes held. The barriers use this stack's line-up, HSE06 edges for the channel, and dielectric-dependent PBE0 edges for the vibrating glass. The channel is two mirrored halves, whose backs are capped with hydrogen and face each other across a gap.", "check_against_measurements": {"summary": "Barriers for holes were compared with 18 photoemission values from three groups, mostly of simple oxides on GaN. A change of insulator within one group's values was 0.63 eV off, against 1.03 eV for predicting no change, but among the metal oxides alone it was hardly better than predicting no change. Barriers for electrons failed the same check (1.6 eV off, no better than no change), and oxynitrides, the interface's own dipole and the other properties are unchecked.", "properties": {"barrier for holes": {"bar": "missed, with an error in a change of 0.63 eV, where 0.5 was allowed and predicting no change gives 1.03", "least_change_taken_as_resolved": "0.65 eV"}}, "failed": {"barrier for electrons": "an error in a change of 1.63 eV, against a bar of 0.50 and 1.60 for predicting no change"}}, "known_limit": "Against 12 measured cases on GaN and SiC, ten of this method's conduction edges were within about 0.8 eV, as often high as low. MgO's was about 3 eV too low, and that of an oxide of Al and Ti 1.5 eV too high. So a change in the barrier for electrons between insulators was no better than predicting none. Where our DFT code holds a lanthanide's 4f shell in the core, it uses pslibrary's PAW files with an added f projector. That projector was set by agreement with VASP, so a repeat in VASP isn't wholly independent.", "caveats": ["The learned potential treated Nd as La. DFT has Nd with its 4f shell in the core, so the edges leave out any 4f levels.", "By our own rule, a cell is partly crystallised if its cations' strongest Bragg peak is over half a perfect crystal's. Glassy ones have 0.15 to 0.4 of it, and some lie between.", "The hybrid's gaps of these glasses can miss those of real films by about 2 eV either way. Silica's is 9.9 eV against a measured 8.9 (Afanas'ev and Stesmans, 2000), and MgO's barriers on GaN are 2.3 eV for holes and 0.1 for electrons, against a measured 1.2 and 2.8 (Supardan and colleagues, 2019)."], "quench_ps": 13.8, "partly_crystallised": false, "strongest_bragg_peak_of_the_cations": 0.181, "barriers_ev": {"electrons": null, "holes": null}, "r2scan_gap_at_one_k_point_ev": 0.012, "largest_force_left_ev_angstrom": 0.224, "structure_from_learned_potential": {"lattice_angstrom": [[9.228, 5.328, 0.0], [-9.228, 5.328, 0.0], [0.0, 0.0, 46.343]], "sites_fractional": [["Si", 0.0012, 0.5044, 0.5922], ["Si", 0.1686, 0.8358, 0.5908], ["Si", 0.0041, 0.0026, 0.5913], ["Si", 0.171, 0.3342, 0.5927], ["Si", 0.3394, 0.6735, 0.5916], ["Si", 0.3366, 0.1706, 0.5917], ["Si", 0.5063, 0.5044, 0.5916], ["Si", 0.6718, 0.8375, 0.59], ["Si", 0.5046, 0.0004, 0.5916], ["Si", 0.6689, 0.3354, 0.5916], ["Si", 0.8362, 0.67, 0.5896], ["Si", 0.8347, 0.1668, 0.5934], ["C", 0.1697, 0.6685, 0.5779], ["C", 0.3369, 0.0029, 0.5787], ["C", 0.1707, 0.1701, 0.5776], ["C", 0.3364, 0.503, 0.5789], ["C", 0.504, 0.8358, 0.5767], ["C", 0.5021, 0.3361, 0.5777], ["C", 0.6698, 0.6696, 0.5772], ["C", 0.8375, 0.0035, 0.5775], ["C", 0.6694, 0.1679, 0.5779], ["C", 0.8356, 0.5018, 0.5771], ["C", 0.0034, 0.8362, 0.5766], ["C", 0.0033, 0.3364, 0.5799], ["Si", 0.1669, 0.6666, 0.5373], ["Si", 0.334, 0.0007, 0.5375], ["Si", 0.1674, 0.1674, 0.5372], ["Si", 0.3335, 0.5002, 0.5377], ["Si", 0.5006, 0.8339, 0.5367], ["Si", 0.5001, 0.3337, 0.5372], ["Si", 0.6669, 0.6669, 0.5367], ["Si", 0.8339, 0.0009, 0.5372], ["Si", 0.6673, 0.1666, 0.5375], ["Si", 0.8338, 0.5, 0.537], ["Si", 0.0006, 0.8339, 0.5367], ["Si", 0.0004, 0.3338, 0.5381], ["C", 0.1667, 0.5, 0.5235], ["C", 0.3333, 0.8333, 0.5235], ["C", 0.1667, 1.0, 0.5235], ["C", 0.3333, 0.3333, 0.5235], ["C", 0.5, 0.6667, 0.5235], ["C", 0.5, 0.1667, 0.5235], ["C", 0.6667, 0.5, 0.5235], ["C", 0.8333, 0.8333, 0.5235], ["C", 0.6667, 1.0, 0.5235], ["C", 0.8333, 0.3333, 0.5235], ["C", 0.0, 0.6667, 0.5235], ["C", 0.0, 0.1667, 0.5235], ["Si", 0.1667, 0.5, 0.4827], ["Si", 0.3333, 0.8333, 0.4827], ["Si", 0.1667, 1.0, 0.4827], ["Si", 0.3333, 0.3333, 0.4827], ["Si", 0.5, 0.6667, 0.4827], ["Si", 0.5, 0.1667, 0.4827], ["Si", 0.6667, 0.5, 0.4827], ["Si", 0.8333, 0.8333, 0.4827], ["Si", 0.6667, 1.0, 0.4827], ["Si", 0.8333, 0.3333, 0.4827], ["Si", 0.0, 0.6667, 0.4827], ["Si", 0.0, 0.1667, 0.4827], ["C", 0.1667, 0.6667, 0.4691], ["C", 0.3333, 0.0, 0.4691], ["C", 0.1667, 0.1667, 0.4691], ["C", 0.3333, 0.5, 0.4691], ["C", 0.5, 0.8333, 0.4691], ["C", 0.5, 0.3333, 0.4691], ["C", 0.6667, 0.6667, 0.4691], ["C", 0.8333, 0.0, 0.4691], ["C", 0.6667, 0.1667, 0.4691], ["C", 0.8333, 0.5, 0.4691], ["C", 0.0, 0.8333, 0.4691], ["C", 0.0, 0.3333, 0.4691], ["Si", 0.1667, 0.6667, 0.4283], ["Si", 0.3333, 0.0, 0.4283], ["Si", 0.1667, 0.1667, 0.4283], ["Si", 0.3333, 0.5, 0.4283], ["Si", 0.5, 0.8333, 0.4283], ["Si", 0.5, 0.3333, 0.4283], ["Si", 0.6667, 0.6667, 0.4283], ["Si", 0.8333, 0.0, 0.4283], ["Si", 0.6667, 0.1667, 0.4283], ["Si", 0.8333, 0.5, 0.4283], ["Si", 0.0, 0.8333, 0.4283], ["Si", 0.0, 0.3333, 0.4283], ["C", 1.0, 0.5, 0.4149], ["C", 0.1667, 0.8333, 0.4149], ["C", 0.0, 0.0, 0.4149], ["C", 0.1667, 0.3333, 0.4149], ["C", 0.3333, 0.6667, 0.4149], ["C", 0.3333, 0.1667, 0.4149], ["C", 0.5, 0.5, 0.4149], ["C", 0.6667, 0.8333, 0.4149], ["C", 0.5, 1.0, 0.4149], ["C", 0.6667, 0.3333, 0.4149], ["C", 0.8333, 0.6667, 0.4149], ["C", 0.8333, 0.1667, 0.4149], ["Si", 1.0, 0.5, 0.374], ["Si", 0.1667, 0.8333, 0.374], ["Si", 0.0, 0.0, 0.374], ["Si", 0.1667, 0.3333, 0.374], ["Si", 0.3333, 0.6667, 0.374], ["Si", 0.3333, 0.1667, 0.374], ["Si", 0.5, 0.5, 0.374], ["Si", 0.6667, 0.8333, 0.374], ["Si", 0.5, 1.0, 0.374], ["Si", 0.6667, 0.3333, 0.374], ["Si", 0.8333, 0.6667, 0.374], ["Si", 0.8333, 0.1667, 0.374], ["C", 0.1667, 0.6667, 0.3604], ["C", 0.3333, 0.0, 0.3604], ["C", 0.1667, 0.1667, 0.3604], ["C", 0.3333, 0.5, 0.3604], ["C", 0.5, 0.8333, 0.3604], ["C", 0.5, 0.3333, 0.3604], ["C", 0.6667, 0.6667, 0.3604], ["C", 0.8333, 0.0, 0.3604], ["C", 0.6667, 0.1667, 0.3604], ["C", 0.8333, 0.5, 0.3604], ["C", 0.0, 0.8333, 0.3604], ["C", 0.0, 0.3333, 0.3604], ["H", 0.1667, 0.6667, 0.3373], ["H", 0.3333, 0.0, 0.3373], ["H", 0.1667, 0.1667, 0.3373], ["H", 0.3333, 0.5, 0.3373], ["H", 0.5, 0.8333, 0.3373], ["H", 0.5, 0.3333, 0.3373], ["H", 0.6667, 0.6667, 0.3373], ["H", 0.8333, 0.0, 0.3373], ["H", 0.6667, 0.1667, 0.3373], ["H", 0.8333, 0.5, 0.3373], ["H", 0.0, 0.8333, 0.3373], ["H", 0.0, 0.3333, 0.3373], ["Si", 0.9966, 0.5014, 0.9987], ["Si", 0.1634, 0.8362, 0.9991], ["Si", 0.9995, 0.0044, 0.0021], ["Si", 0.1711, 0.3391, 0.0027], ["Si", 0.3369, 0.6671, 0.9989], ["Si", 0.3273, 0.1626, 0.0011], ["Si", 0.4989, 0.4952, 0.9991], ["Si", 0.6658, 0.8344, 0.9979], ["Si", 0.4981, 0.0008, 0.9971], ["Si", 0.6689, 0.336, 0.9999], ["Si", 0.8298, 0.6619, 0.9994], ["Si", 0.8335, 0.1685, 0.0017], ["C", 0.1664, 0.6674, 0.0119], ["C", 0.3325, 0.9982, 0.0134], ["C", 0.1649, 0.1688, 0.0153], ["C", 0.3369, 0.5025, 0.014], ["C", 0.5009, 0.8361, 0.0124], ["C", 0.4992, 0.3303, 0.0135], ["C", 0.6651, 0.6663, 0.0123], ["C", 0.8311, 0.0004, 0.0139], ["C", 0.6655, 0.1667, 0.0126], ["C", 0.8332, 0.5003, 0.0142], ["C", 0.9958, 0.8337, 0.013], ["C", 0.0004, 0.3364, 0.0138], ["Si", 0.1668, 0.6669, 0.0534], ["Si", 0.3337, 0.9992, 0.054], ["Si", 0.1664, 0.1669, 0.0553], ["Si", 0.3346, 0.501, 0.0545], ["Si", 0.5001, 0.834, 0.0535], ["Si", 0.5002, 0.333, 0.0541], ["Si", 0.6662, 0.6667, 0.0536], ["Si", 0.8323, 0.9995, 0.0546], ["Si", 0.6658, 0.1662, 0.054], ["Si", 0.8333, 0.5001, 0.0545], ["Si", 0.9991, 0.8331, 0.0542], ["Si", 0.9999, 0.3343, 0.0546], ["C", 0.1667, 0.5, 0.0678], ["C", 0.3333, 0.8333, 0.0678], ["C", 0.1667, 1.0, 0.0678], ["C", 0.3333, 0.3333, 0.0678], ["C", 0.5, 0.6667, 0.0678], ["C", 0.5, 0.1667, 0.0678], ["C", 0.6667, 0.5, 0.0678], ["C", 0.8333, 0.8333, 0.0678], ["C", 0.6667, 1.0, 0.0678], ["C", 0.8333, 0.3333, 0.0678], ["C", 0.0, 0.6667, 0.0678], ["C", 0.0, 0.1667, 0.0678], ["Si", 0.1667, 0.5, 0.1087], ["Si", 0.3333, 0.8333, 0.1087], ["Si", 0.1667, 1.0, 0.1087], ["Si", 0.3333, 0.3333, 0.1087], ["Si", 0.5, 0.6667, 0.1087], ["Si", 0.5, 0.1667, 0.1087], ["Si", 0.6667, 0.5, 0.1087], ["Si", 0.8333, 0.8333, 0.1087], ["Si", 0.6667, 1.0, 0.1087], ["Si", 0.8333, 0.3333, 0.1087], ["Si", 0.0, 0.6667, 0.1087], ["Si", 0.0, 0.1667, 0.1087], ["C", 0.1667, 0.6667, 0.1223], ["C", 0.3333, 0.0, 0.1223], ["C", 0.1667, 0.1667, 0.1223], ["C", 0.3333, 0.5, 0.1223], ["C", 0.5, 0.8333, 0.1223], ["C", 0.5, 0.3333, 0.1223], ["C", 0.6667, 0.6667, 0.1223], ["C", 0.8333, 0.0, 0.1223], ["C", 0.6667, 0.1667, 0.1223], ["C", 0.8333, 0.5, 0.1223], ["C", 0.0, 0.8333, 0.1223], ["C", 0.0, 0.3333, 0.1223], ["Si", 0.1667, 0.6667, 0.163], ["Si", 0.3333, 0.0, 0.163], ["Si", 0.1667, 0.1667, 0.163], ["Si", 0.3333, 0.5, 0.163], ["Si", 0.5, 0.8333, 0.163], ["Si", 0.5, 0.3333, 0.163], ["Si", 0.6667, 0.6667, 0.163], ["Si", 0.8333, 0.0, 0.163], ["Si", 0.6667, 0.1667, 0.163], ["Si", 0.8333, 0.5, 0.163], ["Si", 0.0, 0.8333, 0.163], ["Si", 0.0, 0.3333, 0.163], ["C", 1.0, 0.5, 0.1765], ["C", 0.1667, 0.8333, 0.1765], ["C", 0.0, 0.0, 0.1765], ["C", 0.1667, 0.3333, 0.1765], ["C", 0.3333, 0.6667, 0.1765], ["C", 0.3333, 0.1667, 0.1765], ["C", 0.5, 0.5, 0.1765], ["C", 0.6667, 0.8333, 0.1765], ["C", 0.5, 1.0, 0.1765], ["C", 0.6667, 0.3333, 0.1765], ["C", 0.8333, 0.6667, 0.1765], ["C", 0.8333, 0.1667, 0.1765], ["Si", 1.0, 0.5, 0.2173], ["Si", 0.1667, 0.8333, 0.2173], ["Si", 0.0, 0.0, 0.2173], ["Si", 0.1667, 0.3333, 0.2173], ["Si", 0.3333, 0.6667, 0.2173], ["Si", 0.3333, 0.1667, 0.2173], ["Si", 0.5, 0.5, 0.2173], ["Si", 0.6667, 0.8333, 0.2173], ["Si", 0.5, 1.0, 0.2173], ["Si", 0.6667, 0.3333, 0.2173], ["Si", 0.8333, 0.6667, 0.2173], ["Si", 0.8333, 0.1667, 0.2173], ["C", 0.1667, 0.6667, 0.2309], ["C", 0.3333, 0.0, 0.2309], ["C", 0.1667, 0.1667, 0.2309], ["C", 0.3333, 0.5, 0.2309], ["C", 0.5, 0.8333, 0.2309], ["C", 0.5, 0.3333, 0.2309], ["C", 0.6667, 0.6667, 0.2309], ["C", 0.8333, 0.0, 0.2309], ["C", 0.6667, 0.1667, 0.2309], ["C", 0.8333, 0.5, 0.2309], ["C", 0.0, 0.8333, 0.2309], ["C", 0.0, 0.3333, 0.2309], ["H", 0.1667, 0.6667, 0.254], ["H", 0.3333, 0.0, 0.254], ["H", 0.1667, 0.1667, 0.254], ["H", 0.3333, 0.5, 0.254], ["H", 0.5, 0.8333, 0.254], ["H", 0.5, 0.3333, 0.254], ["H", 0.6667, 0.6667, 0.254], ["H", 0.8333, 0.0, 0.254], ["H", 0.6667, 0.1667, 0.254], ["H", 0.8333, 0.5, 0.254], ["H", 0.0, 0.8333, 0.254], ["H", 0.0, 0.3333, 0.254], ["O", 0.4724, 0.8244, 0.9114], ["Nd", 0.7345, 0.7549, 0.8555], ["O", 0.8323, 0.1614, 0.6281], ["O", 0.6716, 0.1485, 0.8089], ["Nd", 0.3868, 0.3349, 0.8544], ["O", 0.0243, 0.2651, 0.7441], ["O", 0.6814, 0.3466, 0.9645], ["O", 0.8445, 0.5159, 0.7177], ["O", 0.1512, 0.1388, 0.6793], ["O", 0.2256, 0.084, 0.839], ["O", 0.9551, 0.4962, 0.7707], ["Nd", 0.4867, 0.5101, 0.7682], ["O", 0.1819, 0.7447, 0.7677], ["O", 0.6851, 0.4952, 0.9163], ["Nd", 0.8594, 0.1704, 0.8463], ["Nd", 0.4597, 0.2604, 0.9335], ["O", 0.8446, 0.6763, 0.6247], ["O", 0.3203, 0.0352, 0.7704], ["O", 0.4301, 0.5832, 0.7271], ["Ge", 0.3434, 0.8972, 0.7555], ["O", 0.3844, 0.378, 0.6746], ["O", 0.8285, 0.6439, 0.9641], ["O", 0.2428, 0.4828, 0.7805], ["Ge", 0.089, 0.9826, 0.8648], ["O", 0.8096, 0.8261, 0.6976], ["O", 0.3374, 0.1757, 0.6274], ["Ge", 0.2536, 0.2432, 0.6504], ["Ge", 0.0888, 0.4833, 0.7933], ["O", 0.002, 0.0278, 0.9657], ["O", 0.6849, 0.7478, 0.7569], ["Nd", 0.8892, 0.0172, 0.6651], ["O", 0.1774, 0.5238, 0.9088], ["Ge", 0.0314, 0.6287, 0.7408], ["Nd", 0.2089, 0.4254, 0.7121], ["O", 0.9746, 0.6363, 0.916], ["Ge", 0.0181, 0.1928, 0.953], ["O", 0.1485, 0.8418, 0.9645], ["O", 0.4682, 0.3676, 0.8102], ["O", 0.7136, 0.9054, 0.8101], ["Ge", 0.6963, 0.3885, 0.8842], ["O", 0.3472, 0.662, 0.9641], ["Nd", 0.0537, 0.5786, 0.8707], ["O", 0.7476, 0.8162, 0.9066], ["Nd", 0.1254, 0.1989, 0.7817], ["O", 0.9978, 0.7221, 0.6765], ["O", 0.1472, 0.0073, 0.9005], ["Nd", 0.3331, 0.1321, 0.7179], ["O", 0.6324, 0.3886, 0.7603], ["O", 0.6885, 0.5519, 0.6804], ["O", 0.0149, 0.2032, 0.9158], ["Ge", 0.9965, 0.6813, 0.6412], ["O", 0.9868, 0.7652, 0.7321], ["O", 0.1799, 0.3277, 0.6284], ["O", 0.4411, 0.8764, 0.8288], ["Nd", 0.2094, 0.8641, 0.8168], ["Ge", 0.1708, 0.3639, 0.8997], ["Ge", 0.4631, 0.8302, 0.8689], ["O", 0.1305, 0.3353, 0.8631], ["O", 0.939, 0.0042, 0.8577], ["Ge", 0.5405, 0.5446, 0.6637], ["O", 0.502, 0.0091, 0.9617], ["O", 0.3397, 0.3779, 0.9068], ["O", 0.5178, 0.5101, 0.6263], ["Nd", 0.5244, 0.638, 0.927], ["O", 0.2808, 0.794, 0.873], ["O", 0.6432, 0.9898, 0.871], ["Ge", 0.8491, 0.2083, 0.7307], ["O", 0.6131, 0.9548, 0.6731], ["Nd", 0.2442, 0.7506, 0.9322], ["O", 0.8508, 0.1723, 0.9653], ["Ge", 0.5193, 0.8278, 0.6452], ["O", 0.6706, 0.8397, 0.6254], ["O", 0.7545, 0.6666, 0.8065], ["O", 0.4889, 0.6777, 0.8649], ["Nd", 0.6811, 0.2053, 0.6624], ["Ge", 0.798, 0.824, 0.786], ["O", 0.9972, 0.5241, 0.6277], ["O", 0.1061, 0.6035, 0.8212], ["O", 0.5772, 0.2513, 0.7059], ["Ge", 0.5837, 0.963, 0.8034], ["O", 0.1555, 0.825, 0.6259], ["Ge", 0.8543, 0.6873, 0.7015], ["O", 0.8783, 0.2144, 0.6921], ["O", 0.7921, 0.3381, 0.9128], ["O", 0.9813, 0.4969, 0.9633], ["O", 0.6741, 0.8428, 0.9627], ["O", 0.3572, 0.6956, 0.6266], ["Nd", 0.5811, 0.8277, 0.7199], ["O", 0.3869, 0.9302, 0.7197], ["O", 0.6597, 0.4986, 0.8585], ["O", 0.3018, 0.1494, 0.967], ["Nd", 0.7078, 0.4088, 0.8091], ["O", 0.7449, 0.0348, 0.7432], ["O", 0.17, 0.34, 0.9668], ["Nd", 0.6765, 0.0232, 0.9248], ["O", 0.5093, 0.986, 0.6266], ["O", 0.9933, 0.303, 0.8068], ["Ge", 0.8333, 0.4888, 0.9398], ["O", 0.0202, 0.7967, 0.8542], ["O", 0.0121, 0.0084, 0.6256], ["Ge", 0.7147, 0.3433, 0.7327], ["O", 0.4936, 0.4788, 0.9644], ["O", 0.4842, 0.8763, 0.7718], ["O", 0.4989, 0.6817, 0.6707], ["O", 0.8159, 0.3765, 0.8564], ["O", 0.2937, 0.2843, 0.7441], ["O", 0.5158, 0.24, 0.8837], ["Nd", 0.9481, 0.8395, 0.9292], ["O", 0.1304, 0.5811, 0.7186], ["O", 0.6681, 0.3347, 0.6258], ["O", 0.979, 0.9519, 0.7866]]}, "structure_after_r2scan": {"lattice_angstrom": [[9.228, 5.328, 0.0], [-9.228, 5.328, 0.0], [0.0, 0.0, 46.343]], "sites_fractional": [["Si", 0.0003, 0.503, 0.5925], ["Si", 0.1671, 0.834, 0.5917], ["Si", 0.0051, 0.004, 0.592], ["Si", 0.1694, 0.3335, 0.5926], ["Si", 0.3374, 0.6713, 0.5916], ["Si", 0.3351, 0.1685, 0.5921], ["Si", 0.5045, 0.5019, 0.5922], ["Si", 0.6706, 0.8352, 0.5903], ["Si", 0.5033, 0.9989, 0.5921], ["Si", 0.6683, 0.3338, 0.5926], ["Si", 0.8345, 0.6687, 0.5902], ["Si", 0.8338, 0.1657, 0.5941], ["C", 0.1681, 0.6671, 0.5781], ["C", 0.3352, 0.0007, 0.5793], ["C", 0.1698, 0.169, 0.5776], ["C", 0.3351, 0.5012, 0.579], ["C", 0.5028, 0.8342, 0.5771], ["C", 0.5007, 0.3337, 0.5782], ["C", 0.6679, 0.6674, 0.5775], ["C", 0.8364, 0.0017, 0.5781], ["C", 0.668, 0.1659, 0.5784], ["C", 0.8338, 0.5002, 0.5777], ["C", 0.0019, 0.8356, 0.5774], ["C", 0.0011, 0.3344, 0.5801], ["Si", 0.167, 0.6668, 0.5374], ["Si", 0.3339, 0.0004, 0.5377], ["Si", 0.1676, 0.1675, 0.5373], ["Si", 0.3338, 0.5003, 0.5377], ["Si", 0.5008, 0.834, 0.5369], ["Si", 0.5003, 0.3336, 0.5375], ["Si", 0.667, 0.6668, 0.537], ["Si", 0.8343, 0.0009, 0.5375], ["Si", 0.6674, 0.1667, 0.5377], ["Si", 0.8336, 0.5, 0.5373], ["Si", 0.0008, 0.8343, 0.5371], ["Si", 0.0002, 0.3337, 0.5382], ["C", 0.1667, 0.5, 0.5235], ["C", 0.3333, 0.8333, 0.5235], ["C", 0.1667, 1.0, 0.5235], ["C", 0.3333, 0.3333, 0.5235], ["C", 0.5, 0.6667, 0.5235], ["C", 0.5, 0.1667, 0.5235], ["C", 0.6667, 0.5, 0.5235], ["C", 0.8333, 0.8333, 0.5235], ["C", 0.6667, 1.0, 0.5235], ["C", 0.8333, 0.3333, 0.5235], ["C", 0.0, 0.6667, 0.5235], ["C", 0.0, 0.1667, 0.5235], ["Si", 0.1667, 0.5, 0.4827], ["Si", 0.3333, 0.8333, 0.4827], ["Si", 0.1667, 1.0, 0.4827], ["Si", 0.3333, 0.3333, 0.4827], ["Si", 0.5, 0.6667, 0.4827], ["Si", 0.5, 0.1667, 0.4827], ["Si", 0.6667, 0.5, 0.4827], ["Si", 0.8333, 0.8333, 0.4827], ["Si", 0.6667, 1.0, 0.4827], ["Si", 0.8333, 0.3333, 0.4827], ["Si", 0.0, 0.6667, 0.4827], ["Si", 0.0, 0.1667, 0.4827], ["C", 0.1667, 0.6667, 0.4691], ["C", 0.3333, 0.0, 0.4691], ["C", 0.1667, 0.1667, 0.4691], ["C", 0.3333, 0.5, 0.4691], ["C", 0.5, 0.8333, 0.4691], ["C", 0.5, 0.3333, 0.4691], ["C", 0.6667, 0.6667, 0.4691], ["C", 0.8333, 0.0, 0.4691], ["C", 0.6667, 0.1667, 0.4691], ["C", 0.8333, 0.5, 0.4691], ["C", 0.0, 0.8333, 0.4691], ["C", 0.0, 0.3333, 0.4691], ["Si", 0.1667, 0.6667, 0.4283], ["Si", 0.3333, 0.0, 0.4283], ["Si", 0.1667, 0.1667, 0.4283], ["Si", 0.3333, 0.5, 0.4283], ["Si", 0.5, 0.8333, 0.4283], ["Si", 0.5, 0.3333, 0.4283], ["Si", 0.6667, 0.6667, 0.4283], ["Si", 0.8333, 0.0, 0.4283], ["Si", 0.6667, 0.1667, 0.4283], ["Si", 0.8333, 0.5, 0.4283], ["Si", 0.0, 0.8333, 0.4283], ["Si", 0.0, 0.3333, 0.4283], ["C", 1.0, 0.5, 0.4149], ["C", 0.1667, 0.8333, 0.4149], ["C", 0.0, 0.0, 0.4149], ["C", 0.1667, 0.3333, 0.4149], ["C", 0.3333, 0.6667, 0.4149], ["C", 0.3333, 0.1667, 0.4149], ["C", 0.5, 0.5, 0.4149], ["C", 0.6667, 0.8333, 0.4149], ["C", 0.5, 1.0, 0.4149], ["C", 0.6667, 0.3333, 0.4149], ["C", 0.8333, 0.6667, 0.4149], ["C", 0.8333, 0.1667, 0.4149], ["Si", 1.0, 0.5, 0.374], ["Si", 0.1667, 0.8333, 0.374], ["Si", 0.0, 0.0, 0.374], ["Si", 0.1667, 0.3333, 0.374], ["Si", 0.3333, 0.6667, 0.374], ["Si", 0.3333, 0.1667, 0.374], ["Si", 0.5, 0.5, 0.374], ["Si", 0.6667, 0.8333, 0.374], ["Si", 0.5, 1.0, 0.374], ["Si", 0.6667, 0.3333, 0.374], ["Si", 0.8333, 0.6667, 0.374], ["Si", 0.8333, 0.1667, 0.374], ["C", 0.1667, 0.6667, 0.3604], ["C", 0.3333, 0.0, 0.3604], ["C", 0.1667, 0.1667, 0.3604], ["C", 0.3333, 0.5, 0.3604], ["C", 0.5, 0.8333, 0.3604], ["C", 0.5, 0.3333, 0.3604], ["C", 0.6667, 0.6667, 0.3604], ["C", 0.8333, 0.0, 0.3604], ["C", 0.6667, 0.1667, 0.3604], ["C", 0.8333, 0.5, 0.3604], ["C", 0.0, 0.8333, 0.3604], ["C", 0.0, 0.3333, 0.3604], ["H", 0.1667, 0.6667, 0.3373], ["H", 0.3333, 0.0, 0.3373], ["H", 0.1667, 0.1667, 0.3373], ["H", 0.3333, 0.5, 0.3373], ["H", 0.5, 0.8333, 0.3373], ["H", 0.5, 0.3333, 0.3373], ["H", 0.6667, 0.6667, 0.3373], ["H", 0.8333, 0.0, 0.3373], ["H", 0.6667, 0.1667, 0.3373], ["H", 0.8333, 0.5, 0.3373], ["H", 0.0, 0.8333, 0.3373], ["H", 0.0, 0.3333, 0.3373], ["Si", 0.9956, 0.4997, 0.9985], ["Si", 0.1648, 0.8341, 0.9979], ["Si", 0.9987, 0.0019, 0.0015], ["Si", 0.1689, 0.3365, 0.0021], ["Si", 0.3355, 0.6655, 0.9987], ["Si", 0.3264, 0.1616, 0.0006], ["Si", 0.4985, 0.4968, 0.9985], ["Si", 0.6652, 0.8351, 0.9971], ["Si", 0.4979, 0.0023, 0.9978], ["Si", 0.6676, 0.3353, 0.9998], ["Si", 0.8302, 0.6619, 0.9984], ["Si", 0.8325, 0.1671, 0.0014], ["C", 0.1652, 0.6653, 0.0119], ["C", 0.3307, 0.9967, 0.0134], ["C", 0.1634, 0.1668, 0.015], ["C", 0.3348, 0.5002, 0.0138], ["C", 0.4993, 0.8347, 0.0123], ["C", 0.4977, 0.3302, 0.0131], ["C", 0.6649, 0.6665, 0.0118], ["C", 0.8303, 0.999, 0.0136], ["C", 0.6656, 0.1668, 0.0129], ["C", 0.832, 0.4997, 0.0139], ["C", 0.9966, 0.8324, 0.0123], ["C", 0.999, 0.3348, 0.0136], ["Si", 0.1668, 0.6668, 0.0532], ["Si", 0.3333, 0.9991, 0.0538], ["Si", 0.1664, 0.1668, 0.0549], ["Si", 0.3343, 0.5006, 0.0542], ["Si", 0.5003, 0.8341, 0.0533], ["Si", 0.5, 0.3332, 0.0538], ["Si", 0.6666, 0.6671, 0.0532], ["Si", 0.8324, 0.9993, 0.0542], ["Si", 0.6663, 0.1667, 0.0539], ["Si", 0.8335, 0.5004, 0.0541], ["Si", 0.9995, 0.8331, 0.0537], ["Si", 1.0, 0.3343, 0.0543], ["C", 0.1667, 0.5, 0.0678], ["C", 0.3333, 0.8333, 0.0678], ["C", 0.1667, 1.0, 0.0678], ["C", 0.3333, 0.3333, 0.0678], ["C", 0.5, 0.6667, 0.0678], ["C", 0.5, 0.1667, 0.0678], ["C", 0.6667, 0.5, 0.0678], ["C", 0.8333, 0.8333, 0.0678], ["C", 0.6667, 1.0, 0.0678], ["C", 0.8333, 0.3333, 0.0678], ["C", 0.0, 0.6667, 0.0678], ["C", 0.0, 0.1667, 0.0678], ["Si", 0.1667, 0.5, 0.1087], ["Si", 0.3333, 0.8333, 0.1087], ["Si", 0.1667, 1.0, 0.1087], ["Si", 0.3333, 0.3333, 0.1087], ["Si", 0.5, 0.6667, 0.1087], ["Si", 0.5, 0.1667, 0.1087], ["Si", 0.6667, 0.5, 0.1087], ["Si", 0.8333, 0.8333, 0.1087], ["Si", 0.6667, 1.0, 0.1087], ["Si", 0.8333, 0.3333, 0.1087], ["Si", 0.0, 0.6667, 0.1087], ["Si", 0.0, 0.1667, 0.1087], ["C", 0.1667, 0.6667, 0.1223], ["C", 0.3333, 0.0, 0.1223], ["C", 0.1667, 0.1667, 0.1223], ["C", 0.3333, 0.5, 0.1223], ["C", 0.5, 0.8333, 0.1223], ["C", 0.5, 0.3333, 0.1223], ["C", 0.6667, 0.6667, 0.1223], ["C", 0.8333, 0.0, 0.1223], ["C", 0.6667, 0.1667, 0.1223], ["C", 0.8333, 0.5, 0.1223], ["C", 0.0, 0.8333, 0.1223], ["C", 0.0, 0.3333, 0.1223], ["Si", 0.1667, 0.6667, 0.163], ["Si", 0.3333, 0.0, 0.163], ["Si", 0.1667, 0.1667, 0.163], ["Si", 0.3333, 0.5, 0.163], ["Si", 0.5, 0.8333, 0.163], ["Si", 0.5, 0.3333, 0.163], ["Si", 0.6667, 0.6667, 0.163], ["Si", 0.8333, 0.0, 0.163], ["Si", 0.6667, 0.1667, 0.163], ["Si", 0.8333, 0.5, 0.163], ["Si", 0.0, 0.8333, 0.163], ["Si", 0.0, 0.3333, 0.163], ["C", 1.0, 0.5, 0.1765], ["C", 0.1667, 0.8333, 0.1765], ["C", 0.0, 0.0, 0.1765], ["C", 0.1667, 0.3333, 0.1765], ["C", 0.3333, 0.6667, 0.1765], ["C", 0.3333, 0.1667, 0.1765], ["C", 0.5, 0.5, 0.1765], ["C", 0.6667, 0.8333, 0.1765], ["C", 0.5, 1.0, 0.1765], ["C", 0.6667, 0.3333, 0.1765], ["C", 0.8333, 0.6667, 0.1765], ["C", 0.8333, 0.1667, 0.1765], ["Si", 1.0, 0.5, 0.2173], ["Si", 0.1667, 0.8333, 0.2173], ["Si", 0.0, 0.0, 0.2173], ["Si", 0.1667, 0.3333, 0.2173], ["Si", 0.3333, 0.6667, 0.2173], ["Si", 0.3333, 0.1667, 0.2173], ["Si", 0.5, 0.5, 0.2173], ["Si", 0.6667, 0.8333, 0.2173], ["Si", 0.5, 1.0, 0.2173], ["Si", 0.6667, 0.3333, 0.2173], ["Si", 0.8333, 0.6667, 0.2173], ["Si", 0.8333, 0.1667, 0.2173], ["C", 0.1667, 0.6667, 0.2309], ["C", 0.3333, 0.0, 0.2309], ["C", 0.1667, 0.1667, 0.2309], ["C", 0.3333, 0.5, 0.2309], ["C", 0.5, 0.8333, 0.2309], ["C", 0.5, 0.3333, 0.2309], ["C", 0.6667, 0.6667, 0.2309], ["C", 0.8333, 0.0, 0.2309], ["C", 0.6667, 0.1667, 0.2309], ["C", 0.8333, 0.5, 0.2309], ["C", 0.0, 0.8333, 0.2309], ["C", 0.0, 0.3333, 0.2309], ["H", 0.1667, 0.6667, 0.254], ["H", 0.3333, 0.0, 0.254], ["H", 0.1667, 0.1667, 0.254], ["H", 0.3333, 0.5, 0.254], ["H", 0.5, 0.8333, 0.254], ["H", 0.5, 0.3333, 0.254], ["H", 0.6667, 0.6667, 0.254], ["H", 0.8333, 0.0, 0.254], ["H", 0.6667, 0.1667, 0.254], ["H", 0.8333, 0.5, 0.254], ["H", 0.0, 0.8333, 0.254], ["H", 0.0, 0.3333, 0.254], ["O", 0.4661, 0.8249, 0.9142], ["Nd", 0.7088, 0.7193, 0.8553], ["O", 0.8273, 0.1548, 0.6291], ["O", 0.6591, 0.135, 0.8106], ["Nd", 0.3635, 0.2774, 0.8554], ["O", 0.0003, 0.2287, 0.7444], ["O", 0.6768, 0.346, 0.9643], ["O", 0.8264, 0.4808, 0.7171], ["O", 0.1286, 0.1237, 0.6799], ["O", 0.201, 0.0481, 0.833], ["O", 0.9358, 0.4648, 0.7721], ["Nd", 0.4616, 0.4815, 0.7674], ["O", 0.1551, 0.7232, 0.7668], ["O", 0.6832, 0.4834, 0.9151], ["Nd", 0.8424, 0.1433, 0.8454], ["Nd", 0.4583, 0.2825, 0.9345], ["O", 0.842, 0.6747, 0.6256], ["O", 0.2869, 0.0158, 0.7636], ["O", 0.4076, 0.5583, 0.7261], ["Ge", 0.3143, 0.8736, 0.7529], ["O", 0.3599, 0.3583, 0.6741], ["O", 0.8301, 0.6447, 0.963], ["O", 0.2265, 0.4502, 0.7796], ["Ge", 0.061, 0.949, 0.8587], ["O", 0.7944, 0.8123, 0.6976], ["O", 0.3294, 0.1681, 0.6279], ["Ge", 0.2258, 0.2196, 0.6491], ["Ge", 0.0723, 0.4478, 0.7933], ["O", 0.9976, 0.0202, 0.965], ["O", 0.6448, 0.7241, 0.758], ["Nd", 0.8694, 0.9985, 0.6645], ["O", 0.1491, 0.4931, 0.9045], ["Ge", 0.0047, 0.5932, 0.7411], ["Nd", 0.1881, 0.3928, 0.7131], ["O", 0.9721, 0.6288, 0.9153], ["Ge", 0.0122, 0.1849, 0.952], ["O", 0.153, 0.8315, 0.963], ["O", 0.4447, 0.3397, 0.8104], ["O", 0.6834, 0.8813, 0.8114], ["Ge", 0.6854, 0.3643, 0.8847], ["O", 0.343, 0.6552, 0.9641], ["Nd", 0.0378, 0.5682, 0.8694], ["O", 0.7585, 0.7833, 0.9045], ["Nd", 0.1154, 0.1674, 0.7817], ["O", 0.9804, 0.7017, 0.6776], ["O", 0.1269, 0.991, 0.8937], ["Nd", 0.312, 0.1111, 0.7156], ["O", 0.611, 0.3612, 0.7605], ["O", 0.6632, 0.5307, 0.6836], ["O", 0.011, 0.1866, 0.915], ["Ge", 0.9924, 0.6748, 0.6417], ["O", 0.9494, 0.7255, 0.7334], ["O", 0.1753, 0.3264, 0.6283], ["O", 0.4292, 0.8713, 0.8325], ["Nd", 0.2023, 0.8275, 0.8151], ["Ge", 0.1644, 0.3432, 0.8968], ["Ge", 0.4566, 0.8305, 0.8726], ["O", 0.1312, 0.2862, 0.8612], ["O", 0.9074, 0.9629, 0.8516], ["Ge", 0.5189, 0.524, 0.6644], ["O", 0.5036, 0.0178, 0.9629], ["O", 0.3391, 0.374, 0.9052], ["O", 0.5161, 0.5056, 0.6269], ["Nd", 0.5392, 0.6552, 0.9265], ["O", 0.2669, 0.7743, 0.8764], ["O", 0.6335, 0.9976, 0.8748], ["Ge", 0.8284, 0.1753, 0.7309], ["O", 0.6074, 0.9411, 0.6738], ["Nd", 0.2251, 0.7132, 0.9313], ["O", 0.8474, 0.1683, 0.9649], ["Ge", 0.5126, 0.8171, 0.6453], ["O", 0.6683, 0.8354, 0.626], ["O", 0.7283, 0.6435, 0.8061], ["O", 0.4899, 0.6826, 0.8692], ["Nd", 0.6693, 0.1843, 0.6615], ["Ge", 0.7653, 0.8017, 0.7862], ["O", 0.9969, 0.521, 0.6281], ["O", 0.1026, 0.5745, 0.8212], ["O", 0.5568, 0.2215, 0.705], ["Ge", 0.5626, 0.9489, 0.8048], ["O", 0.1513, 0.8217, 0.6271], ["Ge", 0.8325, 0.6683, 0.7014], ["O", 0.8582, 0.187, 0.6925], ["O", 0.7855, 0.3222, 0.9141], ["O", 0.9795, 0.4939, 0.963], ["O", 0.6705, 0.8453, 0.9619], ["O", 0.3516, 0.6906, 0.6267], ["Nd", 0.5561, 0.7981, 0.7184], ["O", 0.3695, 0.8963, 0.7178], ["O", 0.6339, 0.4601, 0.8577], ["O", 0.3013, 0.1465, 0.9666], ["Nd", 0.6828, 0.3873, 0.8099], ["O", 0.7011, 0.0116, 0.7444], ["O", 0.1631, 0.3324, 0.9662], ["Nd", 0.6595, 0.0466, 0.9268], ["O", 0.5077, 0.9827, 0.6275], ["O", 0.9833, 0.2684, 0.8067], ["Ge", 0.8293, 0.4844, 0.9392], ["O", 0.0081, 0.7646, 0.8496], ["O", 0.0192, 0.0199, 0.6267], ["Ge", 0.6895, 0.3169, 0.7321], ["O", 0.4948, 0.4859, 0.9636], ["O", 0.443, 0.8606, 0.7758], ["O", 0.4898, 0.6701, 0.6709], ["O", 0.8081, 0.357, 0.8569], ["O", 0.2766, 0.2618, 0.7426], ["O", 0.5054, 0.2137, 0.8883], ["Nd", 0.9628, 0.8416, 0.9281], ["O", 0.1082, 0.548, 0.7198], ["O", 0.6657, 0.3271, 0.6269], ["O", 0.9425, 0.9343, 0.7831]]}, "definitions": "The barrier for holes is the channel's valence edge less the insulator's, and that for electrons is the insulator's conduction edge less the channel's. By our own rule, the glass's valence edge passes over one filled level for every 20 anions, which in oxides usually puts it 0.2 to 0.7 eV under the highest, and with nitrogen can put it further. Its conduction edge passes over up to as many empty levels that are spread over fewer than ten atoms.", "notes_on_the_results": {"why_null": "Most of this design's stacks have no gap, so charge can cross their interfaces and pin the line-up. The mean barriers are left null, as are those of each stack with no gap."}, "run_times": ["r²SCAN and HSE06 on the channel's crystal in our DFT code (8 atoms): 8 s on 16 vCPUs (Intel Xeon).", "melt, quench and vibrations of the glass with PET-MAD, 6 runs (99 atoms): 1,148 to 1,833 s each on 4 vCPUs (AMD EPYC, Intel Xeon).", "r²SCAN relaxation of the glass in our DFT code, 6 runs (99 atoms): 255 to 538 s each on 16 vCPUs (AMD EPYC).", "levels of the glass in our DFT code, once with HSE06 and twice with dielectric-dependent PBE0, 6 runs (99 atoms): 263 to 742 s each on 16 vCPUs (AMD EPYC, Intel Xeon).", "melt and quench of the insulator on the channel with PET-MAD, 10 runs (279 atoms): 1,009 to 1,935 s each on 16 vCPUs (AMD EPYC).", "r²SCAN relaxation of the stack in our DFT code, 10 runs (375 atoms): 256 to 653 s each on 16 vCPUs (AMD EPYC, Intel Xeon)."]}